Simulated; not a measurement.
{"formula": "Sr2LaCu3O7", "space_group": "Pmmm", "property": "plasma frequency and Fermi velocity", "method": {"name": "r²SCAN", "program": "The DFT code and BoltzTraP2 26.3.1", "known_error": "In our tests on 28 metals, its plasma frequencies missed the measured ones by 13% in the median and were mostly too high, most of all in the magnets Fe and FeSn, at 1.7 and 2.6 times the measured."}, "notes": ["BoltzTraP2 interpolated the bands from 296 irreducible k-points. The sums over the Fermi surface are at 300 K, without spin–orbit coupling. The plasma frequency is Drude's, unscreened. All electrons are taken to have one mean free path λ, which isn't calculated. Correlations that make electrons heavier are left out.", "These are the figures of the magnetic order that is given, and can change much with that order.", "The remaining notes are on the crystal's structure and ground state.", "Without a U, r²SCAN can turn an insulating oxide or halide with moments into a metal.", "r²SCAN can give a metal moments that are too large, or that the real one lacks, and can choose the wrong order."], "values": {"plasma_frequency_eV": 2.15, "rms_fermi_velocity_1e5_m_per_s": 3.49, "resistivity_times_mean_free_path_1e-16_ohm_m2": 39.5, "lowest_plasma_frequency_eV": 0.59, "highest_plasma_frequency_eV": 3.15, "resistivity_times_mean_free_path_along_best_axis_1e-16_ohm_m2": 19.8, "resistivity_times_mean_free_path_along_worst_axis_1e-16_ohm_m2": 328}, "structure": {"cell": {"a": 3.762, "b": 3.882, "c": 11.552}, "sites": [["Sr", "2q", 0, 0, 0.3218], ["La", "1a", 0, 0, 0], ["Cu", "1h", 0.5, 0.5, 0.5], ["Cu", "2t", 0.5, 0.5, 0.1605], ["O", "1d", 0.5, 0, 0.5], ["O", "2r", 0, 0.5, 0.1371], ["O", "2s", 0.5, 0, 0.1418], ["O", "2t", 0.5, 0.5, 0.3417]], "relaxed_in": "r²SCAN", "starting_structure": "a calculated one, made by putting other elements into a structure from the Materials Project or the Crystallography Open Database and relaxing it with the learned potential PET-OMat"}, "ground_state": {"method": "r²SCAN", "program": "dft", "energy_above_hull_meV_per_atom": 29, "magnetic_order": "antiferromagnetic"}, "notes_on_the_results": {"notes": ["The plasma frequency is 3.15 eV along b, 1.89 along a and 0.59 along c, with a root mean square of 2.15. On their own k-mesh, these sums have 0.19 states per eV and atom at the Fermi level.", "The resistivity times λ is 19.8 × 10⁻¹⁶ Ω m² along b, 44.5 along a and 328 along c, with a harmonic mean of 39.5."]}, "run_times": {"this_property": ["r²SCAN single point with band energies, 5 runs (26 atoms, 243 k-points, spin-polarised): from 44 s (bands at 50 k-points) to 2.2 min (bands at 320 k-points) on 16 vCPUs (AMD EPYC), summing to 7.7 min.", "BoltzTraP2, band interpolation and Boltzmann transport, 3 runs (26 atoms, 14 bands): from 4 s (50 irreducible k-points) to 5 s (296 irreducible k-points) on 4 vCPUs (AMD EPYC), summing to 13 s.", "Together these used 2.1 vCPU-hours."]}}